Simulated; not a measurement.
{"formula": "Zr5NiRu4", "space_group": "P4/mmm", "property": "electric field gradients and quadrupole couplings", "method": {"name": "r²SCAN", "program": "our DFT code", "known_error": "In our tests on 74 crystals, none a known magnet or with a U, 83 quadrupole couplings lay typically 10% from the measured ones, but small ones can be far off, and in four salts with nearly degenerate d orbitals Fe's Mössbauer splittings were mostly 1.6 to 3 times too large."}, "notes": ["The gradients are for atoms at rest. Vzz is the tensor's principal value of largest size. A coupling is the size of eQVzz/h, for the isotope's tabulated quadrupole moment Q (Stone, IAEA, INDC(NDS)-0833, 2021). A site's number counts its element's sites in the structure's order.", "The gradient at Ni is less sure than the known error says. In our repeats of gradients over 0.3 × 10²¹ V/m² that passed our other checks, our DFT code's and VASP's sizes differed by over a quarter at 17 of 48 sites of Ni and 12 of 44 of Ir, against 4% of all others.", "The gradients are those of the magnetic state, whose order, uneven filling of the orbitals or slight distortion can give a site a gradient or an asymmetry that the structure's symmetry forbids. Where it makes a site's atoms differ, the largest is given. An NQR line leaves out the hyperfine field of that order, which would split it.", "The remaining notes are on the crystal's structure and ground state.", "r²SCAN can give a metal moments that are too large, or that the real one lacks, and can choose the wrong order."], "structure": {"cell": {"a": 3.253, "c": 16.206}, "sites": [["Zr", "1a", 0, 0, 0], ["Zr", "2g", 0, 0, 0.2018], ["Zr", "2g", 0, 0, 0.4029], ["Ni", "1d", 0.5, 0.5, 0.5], ["Ru", "2h", 0.5, 0.5, 0.1009], ["Ru", "2h", 0.5, 0.5, 0.3025]], "relaxed_in": "r²SCAN", "starting_structure": "a calculated one from the Alexandria database"}, "values": {"sites": {"Zr1": {"Vzz_1e21_V_per_m2": -0.28, "asymmetry": 0.0, "isotope": "91Zr", "quadrupole_coupling_size_MHz": 1.2, "highest_NQR_line_MHz": 0.36}, "Zr2": {"Vzz_1e21_V_per_m2": null}, "Zr3": {"Vzz_1e21_V_per_m2": 1.34, "asymmetry": 0.0, "isotope": "91Zr", "quadrupole_coupling_size_MHz": 5.69, "highest_NQR_line_MHz": 1.71}, "Ni": {"Vzz_1e21_V_per_m2": 3.73, "asymmetry": 0.0, "Vzz_axis": "along c", "isotope": "61Ni", "quadrupole_coupling_size_MHz": 14.6, "highest_NQR_line_MHz": 7.3}, "Ru1": {"Vzz_1e21_V_per_m2": 0.38, "asymmetry": 0.0, "isotope": "101Ru", "quadrupole_coupling_size_MHz": 4.24, "highest_NQR_line_MHz": 1.27}, "Ru2": {"Vzz_1e21_V_per_m2": null}}}, "ground_state": {"method": "r²SCAN", "program": "our DFT code", "energy_above_hull_meV_per_atom": 36, "magnetic_order": "antiferromagnetic"}, "notes_on_the_results": {"notes": ["In 10²¹ V/m², Vzz comes out as −0.11 (asymmetry 0.00) at Zr2 and +0.31 (asymmetry 0.00) at Ru2. That isn't given as a value, since it changes much with the k-points.", "By Löwdin's projections, Ni's d orbitals hold 8.74 electrons, and dxy + dx²−y² − (dxz + dyz)/2 − dz² is +0.08, with z along the axis of Vzz. These counts move charge from anions to cations, so they compare only between sites with like neighbours, and to about 0.03 electron. A positive imbalance makes Vzz more positive, but uneven p orbitals, which aren't counted, often outweigh it.", "At Zr1, Zr3 and Ru1, a coarser mesh of k-points may change the gradient by up to a quarter, or by 0.04 × 10²¹ V/m² where it is small."]}, "run_times": {"this_property": ["Our DFT code, r²SCAN single point with electric field gradients, 2 runs (20 atoms, spin-polarised): 1.8 min (256 k-points) and 2.2 min (675 k-points) on 16 vCPUs (AMD EPYC).", "Our DFT code, r²SCAN single point (20 atoms, 256 k-points, spin-polarised): 2.4 min on 16 vCPUs (AMD EPYC).", "Together these used 1.7 vCPU-hours."]}}